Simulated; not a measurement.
{"formula": "SnV4S8", "space_group": "F-43m", "property": "piezoelectric response", "method": {"name": "r²SCAN+U (U = 1 eV on V), from the Berry phases and stresses of strained cells, the Born charges and the vibrations at Γ, at 0 K, with those charges from Berry phases, and with the electronic permittivity in PBEsol+U (U = 2.4 eV on V), in its magnetic order", "program": "dft", "known_error": "In our tests of r²SCAN on three crystals like wurtzite, d₃₃ was 2 to 20% from the measured one, and a soft crystal's coefficients, or those whose electrons' and atoms' parts largely cancel, can be much further off; none of those tests was on a magnet or was in r²SCAN+U."}, "notes": ["The coefficients are the independent ones of one domain, in Voigt's notation, with x along a and y in the plane of a and b. e is for a held strain, and d for a free crystal. Both change sign in the inverted crystal.", "The values leave out spin–orbit coupling.", "The remaining notes are on the crystal's structure and ground state.", "r²SCAN can choose the wrong magnetic order, or give one to a crystal that really has none."], "caution": "Some of these results are doubtful; see the notes after them.", "values": {"largest_longitudinal_e_C_per_m2": 0.11, "largest_longitudinal_d_pC_per_N": 1.4, "largest_shear_d_pC_per_N": 3.4, "size_of_hydrostatic_d_pC_per_N": 0.3, "largest_longitudinal_g_mV_m_per_N": 12.4, "largest_thickness_coupling_k2_percent": 0.1, "largest_shear_thickness_coupling_k2_percent": 0.2, "largest_clamped_film_e31f_C_per_m2": 0.15, "largest_harvesting_figure_GPa": 0.19, "e_C_per_m2": {"e14": 0.05, "e16": 0.05, "e21": 0.12, "e22": -0.03, "e23": -0.05, "e25": 0.06, "e34": -0.04, "e36": 0.09}, "d_pC_per_N": {"d14": 1.2, "d16": 1.0, "d21": 2.2, "d22": -1.0, "d23": -0.9, "d25": 1.4, "d34": -1.0, "d36": 1.9}, "elastic_constants_GPa": {"C11": 88.7, "C12": 43.5, "C13": 35.6, "C22": 89.5, "C23": 38.5, "C33": 93.9, "C44": 41.0, "C55": 39.3, "C66": 46.3, "C15": -0.8, "C25": 1.1, "C35": -1.0, "C46": -0.2}}, "structure": {"cell": {"a": 9.986}, "sites": [["Sn", "4a", 0, 0, 0], ["V", "16e", 0.3924, 0.3924, 0.3924], ["S", "16e", 0.1396, 0.1396, 0.1396], ["S", "16e", 0.6236, 0.6236, 0.6236]], "relaxed_in": "r²SCAN", "starting_structure": "a calculated one, made by putting other elements into a structure from the Materials Project or the Crystallography Open Database and relaxing it with the learned potential PET-OMat"}, "ground_state": {"method": "r²SCAN", "program": "dft", "energy_above_hull_meV_per_atom": 12, "magnetic_order": "antiferromagnetic"}, "notes_on_the_results": {"notes": ["In r²SCAN the gap is under 0.3 eV, so the crystal was relaxed again in r²SCAN+U, with a U of 1 eV on V. These results are for that crystal, and the structure that is given is the one from which it began. The new cell is 3.1% larger, with the space group C2, and its gap on the k-mesh is 0.70 eV. Any axes, sites and symmetries in these results are that group's.", "Perturbation theory here doesn't take r²SCAN with spin, so the electronic permittivity, on which k² and g rest in part, is PBEsol+U's. HSE06 gave no electronic permittivity. The response to a field didn't converge with the k-points of our usual mesh, and no finer one was run. So PBEsol stood in for HSE06, with a U of 2.4 eV on V. In our tests PBEsol+U's value was 8 to 34% above HSE06's in seven magnets, and 81% in one with a narrow gap, so it doesn't compare well with another crystal's in HSE06.", "The longitudinal e is largest in size along (x, y, z) = (0.76, 0.55, 0.35), at +0.11 C/m². Of that, +0.21 comes from the electrons with the atoms held, and −0.10 from the atoms' shifts.", "A plate's most nearly longitudinal thickness vibration has a coupling k² of up to 0.1%, with the plate's normal along (x, y, z) = (0.78, 0.52, 0.35). Along it, the static permittivity with the cell held is 12.8, and the stiffness against stretching is 110 GPa. A shear thickness vibration's k² is up to 0.2%, with the normal along (x, y, z) = (0.30, 0.69, 0.66). Its motion is along (x, y, z) = (0.90, −0.06, −0.43), with an e of 0.10 C/m² in size and a stiffness at zero field of 38.7 GPa. The static permittivity along that normal is 13.4.", "In a film that its substrate holds in the plane, the transverse coefficient e₃₁,f, which is the charge on its faces for a stretch in the plane, is up to 0.15 C/m² in size, with the film's normal along b. With that normal, e₃₁,f is +0.15 C/m² for a stretch along (x, y, z) = (0.96, 0.00, 0.29), against −0.05 for one across that. Of the +0.15, +0.19 comes from the electrons with the atoms held, and −0.04 from the atoms' shifts. The harvesting figure e₃₁,f²/ε is up to 0.19 GPa, with the normal along b, where the film's relative permittivity is 13.3.", "In size, the largest longitudinal d is 1.4 pC/N, along (x, y, z) = (0.80, 0.52, 0.31). The largest voltage coefficient g of a plate with electrodes on its faces, which is d over the free crystal's permittivity, both along its normal, is 12.4 mV m/N, along (x, y, z) = (0.80, 0.51, 0.31). The largest shear coefficient of any cut is 3.4 pC/N in size, with the field along b, and the shear in the plane normal to the field. The hydrostatic coefficient, which is the polarisation that an equal pressure on all sides gives, is 0.3 pC/N in size. For a field along the polar axis, in whichever sense gives the larger result, the least of the three principal strain coefficients is −1.1 pC/N.", "In r²SCAN+U the crystal relaxed again into space group F222. So the given structure's own values may differ.", "For comparison, the crystal was relaxed again and calculated wholly in PBEsol, with a U of 2.4 eV on V. Against the new cell's, its volume there is 3.9% smaller. Its gap on the k-mesh is then 0.43 eV. That gives a largest longitudinal e of 0.10 C/m² and d of 1.7 pC/N. That relaxation, and any run in PBEsol with phonons or Berry phases, count in this record's times, but not in its values.", "The remaining notes are on the crystal's structure and ground state.", "In its magnetic order, a distortion strains the crystal by up to 1.1% and shifts atoms by up to 0.04 Å, which is averaged out in the structure that is given.", "Calculated moments can open a gap as narrow as this crystal's in one that is really a metal, as r²SCAN's do in TaSe₂, though a real gap may also be wider."]}, "run_times": {"this_property": ["r²SCAN+U single point, 3 runs (26 atoms, 36 k-points, spin-polarised): 30 to 45 s each on 4 vCPUs (Intel Xeon), summing to 1.9 min.", "r²SCAN+U single point, 4 runs (26 atoms, spin-polarised): from 8 s (24 k-points) to 84 s (128 k-points) on 16 vCPUs, summing to 2.4 min.", "r²SCAN+U search for the lowest filling of the orbitals, 2 runs (26 atoms, 4 k-points, spin-polarised, light settings): 87 s to 7.7 min each on 4 vCPUs (Intel Xeon).", "r²SCAN+U relaxation, 4 runs (26 atoms, spin-polarised): from 34 s (36 k-points, 7 steps) to 1.7 min (32 k-points, 6 steps) on 16 vCPUs, summing to 4.2 min.", "r²SCAN+U single point with band energies, 3 runs (26 atoms, 72 k-points, spin-polarised): from 22 s (bands at 16 k-points) to 2.3 min (bands at 88 k-points) on 16 vCPUs, summing to 3.8 min.", "r²SCAN+U finite-difference Γ-point phonons with their ground state (26 atoms, 72 k-points, spin-polarised): 2.2 h on 16 vCPUs (Intel Xeon).", "r²SCAN+U single point with Berry-phase polarisation, 49 runs (26 atoms, spin-polarised): from 43 s to 7.0 min (both of those: 144 k-points) on 16 vCPUs, summing to 2.3 h.", "HSE06 single point (26 atoms, 18 k-points, spin-polarised): 15 min on 16 vCPUs (AMD EPYC).", "HSE06 DFPT permittivity and Born charges with their ground state (26 atoms, 18 k-points, spin-polarised): 4.2 h on 32 vCPUs (Intel Xeon).", "PBEsol+U single point, 7 runs (26 atoms, 24 k-points, spin-polarised): 34 to 61 s each on 4 vCPUs (Intel Xeon), summing to 4.6 min.", "PBEsol+U single point, 2 runs (26 atoms, spin-polarised): 13 s (72 k-points) and 24 s (128 k-points) on 16 vCPUs (AMD EPYC).", "PBEsol+U search for the lowest filling of the orbitals (26 atoms, 4 k-points, spin-polarised, light settings): 91 s on 4 vCPUs (Intel Xeon).", "PBEsol+U single point with band energies, 5 runs (26 atoms, spin-polarised): from 19 s (72 k-points, bands at 24 k-points) to 2.2 min (72 k-points, bands at 88 k-points) on 16 vCPUs (AMD EPYC), summing to 4.3 min.", "PBEsol+U DFPT permittivity and Born charges with their ground state (26 atoms, 72 k-points, further k-points of its own for the field's response, spin-polarised): 4.8 min on 16 vCPUs (AMD EPYC).", "PBEsol+U relaxation, 2 runs (26 atoms, spin-polarised): 23 s (96 k-points, 2 steps) and 56 s (32 k-points, 8 steps) on 16 vCPUs.", "PBEsol+U DFPT Γ-point phonons, permittivity and Born charges with their ground state (26 atoms, 96 k-points, further k-points of its own for the field's response, spin-polarised): 11 min on 16 vCPUs (AMD EPYC).", "PBEsol+U single point with Berry-phase polarisation, 9 runs (26 atoms, 245 k-points, spin-polarised): 30 s to 3.3 min each on 16 vCPUs, summing to 12 min.", "Together these used 224 vCPU-hours."]}}